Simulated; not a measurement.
{"formula": "GaSnO(BO3)", "space_group": "Pnma", "property": "Seebeck coefficient against doping and temperature", "of": {"carriers": "electrons"}, "method": {"name": "Boltzmann equation at a constant relaxation time, on HSE06's bands with spin–orbit coupling, as our own script fitted them to its levels and r²SCAN's", "program": "The DFT code and BoltzTraP2 26.3.1", "known_error": "In our only tests with gaps over 1 eV in r²SCAN, on three oxides and TiCoSb, whose gaps reach 2.2 eV, it fell short of all 14 measured coefficients, typically by a third."}, "notes": ["BoltzTraP2 interpolated the bands from 415 k-points that symmetry leaves distinct, and misses further points near the edges by about 1 meV.", "Each mass is that of one parabolic band with as many electrons and the same conductivity or Seebeck coefficient.", "The values without an axis are for grains of all orientations side by side.", "While one sign of carrier conducts, the coefficient depends on how the relaxation time changes with energy, and not on its length. The second set of values has scattering in proportion to the density of states, which in doped crystals missed measurements by more, nearly always falling short, and sometimes had the wrong sign.", "The highest power factor is sought among the dopings of 10¹⁷ to 10²¹ per cm³ that give the coefficient the carriers' own sign, and leave the Fermi level within 0.5 eV of the gap.", "Doping only moves the Fermi level in the static crystal's bands, which is crude at 10²¹ per cm³. Phonon drag and polarons are left out, and whether the crystal can be so doped or so heated isn't calculated.", "The remaining notes are on the crystal's structure and ground state.", "The gap in r²SCAN is typically 20 to 30% too narrow, by our tests."], "values": {"net_doping_per_cm3": [1e+18, 1e+19, 1e+20, 1e+21], "seebeck_coefficient_microvolt_per_K": {"300 K": [-672, -474, -276, -88], "600 K": [-730, -531, -333, -136], "900 K": [-760, -561, -363, -164]}, "seebeck_coefficient_with_scattering_by_density_of_states_microvolt_per_K": {"300 K": [-651, -453, -258, -82], "600 K": [-722, -524, -326, -135], "900 K": [-759, -561, -363, -168]}, "seebeck_coefficient_by_axis_microvolt_per_K": {"a": {"300 K": [-696, -498, -299, -104], "600 K": [-751, -552, -354, -154], "900 K": [-777, -578, -379, -178]}, "b": {"300 K": [-675, -476, -279, -90], "600 K": [-731, -532, -334, -135], "900 K": [-759, -560, -362, -161]}, "c": {"300 K": [-660, -462, -264, -77], "600 K": [-720, -522, -323, -130], "900 K": [-755, -557, -358, -163]}}, "conductivity_over_relaxation_time_1e18_per_ohm_m_s": {"300 K": [0.033, 0.33, 3.3, 30], "600 K": [0.029, 0.29, 2.9, 27], "900 K": [0.026, 0.26, 2.6, 25]}, "conductivity_over_relaxation_time_by_axis_1e18_per_ohm_m_s": {"a": {"300 K": [0.0078, 0.078, 0.8, 8.6], "600 K": [0.0083, 0.083, 0.83, 8.4], "900 K": [0.0082, 0.082, 0.82, 8.1]}, "b": {"300 K": [0.062, 0.62, 6.1, 57], "600 K": [0.056, 0.56, 5.5, 52], "900 K": [0.05, 0.5, 5.0, 47]}, "c": {"300 K": [0.029, 0.29, 2.9, 23], "600 K": [0.024, 0.24, 2.3, 20], "900 K": [0.021, 0.21, 2.0, 19]}}, "fermi_level_above_the_conduction_band_bottom_eV": {"300 K": [-0.15, -0.08, -0.02, 0.07], "600 K": [-0.33, -0.22, -0.09, 0.06], "900 K": [-0.54, -0.36, -0.18, 0.03]}, "conductivity_mass_in_electron_masses": {"300 K": [0.85, 0.85, 0.86, 0.95], "600 K": [0.96, 0.96, 0.97, 1.1], "900 K": [1.1, 1.1, 1.1, 1.1]}, "seebeck_mass_in_electron_masses": {"300 K": [4.0, 4.0, 3.9, 3.1], "600 K": [3.1, 3.1, 3.1, 2.7], "900 K": [2.6, 2.6, 2.6, 2.3]}, "highest_power_factor_over_relaxation_time_1e10_W_per_m_K2_s": {"300 K": 33, "600 K": 53, "900 K": 67}, "doping_at_that_power_factor_per_cm3": {"300 K": 3e+20, "600 K": 6e+20, "900 K": 8e+20}, "seebeck_coefficient_at_that_power_factor_microvolt_per_K": {"300 K": -173, "600 K": -181, "900 K": -183}, "gap_of_these_bands_eV": 3.94}, "structure": {"cell": {"a": 7.317, "b": 5.842, "c": 7.918}, "sites": [["Ga", "4a", 0, 0, 0], ["Sn", "4c", 0.0953, 0.25, 0.3589], ["B", "4c", 0.278, 0.25, 0.7699], ["O", "4c", 0.1655, 0.25, 0.908], ["O", "4c", 0.4018, 0.25, 0.3738], ["O", "8d", 0.1637, 0.5456, 0.2001]], "relaxed_in": "r²SCAN", "starting_structure": "a guess, made by putting other elements into another crystal's structure, and relaxing or resizing it with learned potentials"}, "ground_state": {"method": "r²SCAN", "program": "dft", "energy_above_hull_meV_per_atom": 0, "magnetic_order": "none"}, "notes_on_the_results": {"notes": ["The bands are r²SCAN's, corrected by a fit to HSE06's own levels at 38 k-points. Near the edges the fit misses a point that is left out of it by about 1 meV, on average.", "The bands have a gap of 3.94 eV, against a gap of 3.41 eV in r²SCAN with spin–orbit coupling.", "Within 0.3 eV of their bottom, the conduction bands have minima at a point near k = (0, 0.2, 0.25) (4 valleys) and at a point near k = (0.5, 0.23, 0.5) (2 valleys, 0.02 eV higher). Here k is in the reciprocal axes of the conventional cell. Valleys with a barrier of under 15 meV between them count as one."]}, "run_times": {"this_property": ["r²SCAN+SOC single point with band energies, 9 runs (28 atoms, 36 k-points): from 22 s (bands at 8 k-points) to 87 s (bands at 65 k-points) on 16 vCPUs (Intel Xeon), summing to 9.3 min.", "Gaussian-process model of a hybrid's correction to the bands, 3 runs: 2 to 3 s each on 4 vCPUs, summing to 7 s.", "HSE06+SOC single point with band energies, 5 runs (28 atoms, 3×3×3 k-mesh, bands at 6 k-points, light settings): 5.1 to 6.7 min each on 16 vCPUs (Intel Xeon), summing to 29 min.", "BoltzTraP2, band interpolation and Boltzmann transport (28 atoms, 8 bands, 415 irreducible k-points): 13 s on 4 vCPUs (Intel Xeon).", "BoltzTraP2, band interpolation and search for valleys (28 atoms, 8 bands, 415 irreducible k-points): 8 s on 4 vCPUs (Intel Xeon).", "Together these used 10 vCPU-hours."]}}